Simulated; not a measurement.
{"formula": "NaPtI4", "space_group": "C2/m", "property": "band gap", "method": {"name": "HSE06, without phonons or spin–orbit coupling", "program": "dft", "known_error": "In our one test on a magnet of a 4d or 5d metal HSE06's gap was about 2 eV wider than the measured one, and in 44 magnetic insulators of 3d metals it missed by 0.7 eV on average."}, "notes": ["Whether the gap is direct is judged in the zone of the magnetic cell, which is twice as large as the crystal's primitive cell and folds its bands.", "Spin–orbit coupling, which is left out, may narrow this gap.", "In our tests on 207 iodides, it took 0.2 eV off the gap in the median, and up to 0.5.", "The remaining notes are on the crystal's structure and ground state.", "The magnetic orders were compared without spin–orbit coupling, which is strong on Pt, and can change which is lowest.", "r²SCAN+rVV10 can choose the wrong magnetic order, or give one to a crystal that really has none."], "values": {"band_gap_eV": 0.65, "gap_type": "indirect", "least_direct_gap_eV": 0.85, "band_gap_with_spin_orbit_eV": null, "sizes_of_the_largest_moments_within_atomic_spheres_μB": {"Pt": 0.43, "I": 0.16}}, "structure": {"cell": {"a": 13.13, "b": 4.189, "c": 7.609, "beta": 106.83}, "sites": [["Na", "2a", 0, 0, 0], ["Pt", "2d", 0, 0.5, 0.5], ["I", "4i", 0.1233, 0, 0.4208], ["I", "4i", 0.3712, 0, 0.1567]], "relaxed_in": "r²SCAN+rVV10", "starting_structure": "a calculated one from the Alexandria database"}, "ground_state": {"method": "r²SCAN+rVV10", "program": "dft", "energy_above_hull_meV_per_atom": 85, "band_gap_eV": 0.08, "band_gap_with_spin_orbit_eV": 0.07, "magnetic_order": "antiferromagnetic"}, "notes_on_the_results": {"notes": ["HSE06 with spin–orbit coupling isn't set up here for magnets. The change that the coupling makes in r²SCAN+rVV10 would leave a gap of 0.63 eV, but what it does to this partly filled shell there needn't hold in HSE06."]}, "run_times": {"this_property": ["HSE06 single point with band energies, 4 runs (12 atoms, 18 k-points, spin-polarised): from 64 s (bands at 9 k-points) to 2.7 min (bands at 12 k-points) on 16 vCPUs (Intel Xeon), summing to 6.2 min.", "PBEsol+U single point, 6 runs (12 atoms, 8 k-points, spin-polarised): 9 to 15 s each on 4 vCPUs (Intel Xeon), summing to 72 s.", "PBEsol+U search for the lowest filling of the orbitals (12 atoms, 8 k-points, spin-polarised, light settings): 8 s on 4 vCPUs (Intel Xeon).", "Together these used 1.7 vCPU-hours."]}}